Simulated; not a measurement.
{"material": "amorphous SiO₂/largely crystalline HfO₂ with an oxide layer of 75% In and 25% Ca", "family": "dipole layers between amorphous silica and largely crystalline hafnia", "design": {"dopant": "Ca", "codopant": "In", "share": 75}, "added_cations_1e14_per_cm2": {"Ca": 1.81, "In": 5.44}, "method": "Learned potentials made this structure. NEP89 quenched the two films, and PET-MAD relaxed them, and then, with every mass set to 25 u, melted the middle of the stack at 5000 K, held it at 3200 K for 4.5 ps, cooled it to 1400 K in 9 ps and then to 100 K, and relaxed it. r²SCAN at 500 eV (PAW, Γ point, dipole correction) then relaxed it for up to 12 steps, towards 0.12 eV/Å. Atoms tagged 0 stayed where the potentials put them, and those tagged 2 moved as one body. The undoped stacks' and crystalline oxides' values were calculated beforehand in the DFT code, with the same PAW files. A threshold shift is the vacuum step of a blank, which is the same stack with a layer of HfO₂, less this stack's.", "check_against_measurements": "This method missed its check: for six elements, differences between mean shifts were 0.32 V off, where 0.25 was allowed and predicting no change gives 0.44. That supports a large change's direction, and not its size. The other quantities are unchecked. No measured shift was compared for Ca. No measured shift was compared for In.", "limits": "There is no silicon channel, gate metal or fixed charge, and the layer was put at the interface by hand. The potentials have no explicit long-range electrostatics. PET-MAD's energies favour large dipoles more than r²SCAN's do, so it probably exaggerates differences between layers. The slab's free faces can set its gap. The melt's height is fixed by an assumed volume for each oxide, which the added thickness mostly repeats.", "note": "This is one small glass. Its step scatters from glass to glass by 0.6 to 1.2 V, depending on the layer, so only the mean of many is a prediction. A state's shares are as the DFT code divides it among the atoms, and another division would give other shares.", "zero_of_the_shifts": "The blank only adds HfO₂ to HfO₂, which should shift nothing, yet its vacuum step lies 0.26 ± 0.05 V from that of the stack with no layer, for an unknown cause. So the zero of these shifts is unsure by about that much, and those from the blank were mostly more negative than the measured ones.", "threshold_shift_of_all_cells_V": {"mean": -0.485, "standard_error": 0.079, "cells": 127, "mean_from_the_stack_with_no_layer": -0.219}, "r2SCAN": {"vacuum_step_hafnia_less_silica_eV": -2.177, "slab_gap_eV": 3.1, "highest_filled_state_shares": {"O": 0.94, "Si": 0.02, "Hf": 0.0, "Ca": 0.01, "In": 0.02}, "lowest_empty_state_shares": {"O": 0.57, "Si": 0.04, "Hf": 0.07, "Ca": 0.01, "In": 0.31}, "threshold_shift_V": 0.826, "largest_force_left_eV_per_angstrom": 0.08, "dopants": {"Ca": {"effective_coordination_number": 4.74, "oxygen_bond_angstrom": 2.292, "share_of_its_oxygens_on_Si": 0.33, "share_of_its_oxygens_on_Hf": 0.67}, "In": {"effective_coordination_number": 4.6, "oxygen_bond_angstrom": 2.106, "share_of_its_oxygens_on_Si": 0.52, "share_of_its_oxygens_on_Hf": 0.48}}, "Si_O_Si_bridges": 42, "oxygens_on_one_Si": 12, "O_O_bonds": 0}, "structure_from_the_learned_potentials": {"cell_angstrom": [10.5, 10.5, 29.0], "elements": "O O O O Si O O Si O Si O Si O O O O O Si Si O O Si Si Si O Si O O O Si O O O Si Si O O O Si O Si O O Si O Si O O Si O O O O O Si O O O O O O Si O Si Si O O O Si O O Si O O Hf O O O O O Hf O Hf Hf O O O Hf Hf O Hf Hf O O Hf Hf O O O O O O O O O Hf O O Hf Hf O O O O O O O Hf O O O Hf Hf Hf O Hf Hf O O O Hf O O O Hf O O O Hf O Hf O Hf O O O Ca In O O In O In In O O O In In Ca O O O", "tags": "1110101011001110101010100111111101010000011100000000000110011100111100011122121222121121222221111111221212212122121121211121112222122112211121221111111111111111111", "positions_angstrom": [[3.266, 5.667, 11.775], [7.952, 8.194, 9.855], [7.498, 0.327, 15.868], [5.884, 2.443, 5.579], [3.099, 9.44, 12.672], [0.564, 1.267, 5.494], [0.131, 2.332, 12.485], [8.22, 1.629, 8.379], [8.717, 5.827, 9.267], [2.353, 5.364, 10.429], [4.979, 0.571, 7.344], [3.121, 4.092, 7.761], [7.364, 8.8, 12.285], [0.646, 9.074, 9.842], [4.38, 8.49, 12.759], [8.508, 2.124, 5.339], [9.83, 7.81, 11.736], [9.2, 8.319, 5.956], [1.701, 8.107, 9.088], [8.0, 7.351, 5.35], [5.552, 0.769, 10.008], [5.835, 0.018, 8.597], [8.248, 7.848, 11.424], [1.862, 1.843, 8.856], [3.276, 1.653, 5.71], [4.576, 7.835, 9.07], [8.377, 1.895, 9.93], [3.302, 4.836, 9.21], [7.82, 6.253, 11.672], [3.392, 5.28, 13.509], [9.405, 4.026, 11.052], [1.538, 6.601, 9.749], [7.012, 6.582, 7.627], [8.269, 5.045, 10.601], [3.934, 6.487, 6.248], [3.2, 8.566, 9.536], [9.583, 1.3, 7.576], [5.411, 6.386, 5.554], [4.66, 1.943, 6.528], [0.157, 7.94, 5.307], [6.974, 6.236, 6.026], [1.804, 8.594, 12.136], [3.208, 1.896, 9.746], [0.242, 3.088, 11.057], [1.915, 0.639, 7.764], [9.534, 1.0, 5.972], [1.792, 3.168, 7.893], [2.84, 7.321, 5.389], [8.152, 7.243, 8.587], [7.395, 0.229, 8.191], [2.162, 9.77, 5.503], [4.149, 7.168, 7.69], [7.429, 4.682, 5.707], [3.195, 5.057, 6.474], [1.643, 8.293, 5.886], [10.246, 10.336, 12.005], [5.308, 6.828, 10.02], [9.048, 9.944, 5.705], [7.467, 2.858, 7.621], [6.847, 4.218, 10.743], [4.966, 2.29, 11.87], [9.844, 1.015, 13.038], [4.41, 3.12, 7.618], [1.981, 0.748, 6.119], [4.217, 1.288, 10.837], [0.611, 1.993, 9.893], [5.64, 8.969, 8.711], [3.412, 0.156, 11.594], [7.337, 3.072, 6.013], [9.196, 7.953, 7.559], [1.437, 8.235, 7.483], [0.412, 8.986, 11.456], [0.386, 0.72, 19.995], [9.036, 6.292, 17.951], [2.174, 0.555, 23.265], [0.422, 6.954, 23.69], [3.824, 0.673, 19.485], [2.178, 9.802, 21.681], [7.402, 8.674, 20.097], [5.675, 9.809, 21.678], [9.173, 0.557, 23.263], [5.674, 7.282, 21.878], [9.14, 10.103, 19.646], [5.674, 0.559, 23.262], [7.418, 5.899, 19.858], [9.206, 3.4, 18.069], [5.674, 2.032, 21.872], [7.47, 2.183, 18.384], [7.425, 8.396, 22.161], [7.425, 4.514, 23.634], [5.674, 5.809, 23.266], [0.426, 3.142, 22.163], [3.926, 4.513, 23.638], [2.176, 3.229, 18.073], [7.376, 7.386, 18.472], [0.422, 2.062, 18.494], [4.047, 8.677, 16.257], [2.915, 3.82, 13.778], [5.8, 6.246, 17.922], [8.915, 8.827, 18.073], [0.424, 4.512, 23.635], [9.175, 7.277, 21.869], [0.286, 8.651, 19.918], [7.427, 6.956, 23.688], [5.936, 8.895, 18.028], [7.425, 3.146, 22.161], [2.174, 7.275, 21.875], [2.11, 8.35, 18.155], [3.923, 8.394, 22.165], [9.224, 4.848, 19.464], [7.425, 9.764, 23.636], [0.423, 9.761, 23.632], [7.435, 3.413, 19.973], [2.174, 2.025, 21.874], [2.633, 10.252, 13.965], [5.704, 3.386, 18.008], [3.922, 6.955, 23.693], [5.617, 4.815, 19.464], [9.176, 2.028, 21.874], [0.183, 8.536, 16.267], [3.984, 3.42, 20.02], [2.227, 4.61, 19.591], [3.924, 3.145, 22.163], [5.507, 10.227, 16.178], [3.994, 8.724, 20.002], [2.124, 9.91, 19.515], [2.174, 5.805, 23.267], [5.674, 4.56, 21.68], [3.924, 1.705, 23.689], [3.926, 9.763, 23.638], [3.991, 2.097, 18.064], [7.423, 1.706, 23.687], [9.172, 9.805, 21.678], [1.665, 0.577, 17.864], [5.658, 10.092, 19.606], [9.175, 4.554, 21.677], [0.424, 1.703, 23.693], [0.673, 5.842, 19.119], [0.163, 7.626, 18.064], [7.452, 0.756, 19.84], [9.174, 5.808, 23.261], [5.848, 0.921, 17.954], [0.425, 8.391, 22.16], [2.177, 4.554, 21.682], [5.39, 0.486, 14.322], [6.461, 8.536, 15.184], [3.65, 1.791, 14.004], [9.32, 10.068, 16.168], [1.403, 4.19, 10.952], [2.968, 6.463, 14.518], [4.773, 7.536, 14.537], [0.403, 3.441, 20.052], [7.099, 10.067, 13.782], [4.096, 7.57, 18.065], [10.182, 0.624, 14.561], [3.87, 1.16, 16.353], [8.184, 1.252, 12.874], [7.006, 2.184, 11.374], [5.541, 5.708, 11.591], [2.083, 9.747, 15.973], [9.255, 0.928, 17.948], [5.098, 5.507, 13.539], [3.739, 5.86, 19.285]]}, "structure_after_r2SCAN": {"cell_angstrom": [10.5, 10.5, 29.0], "elements": "O O O O Si O O Si O Si O Si O O O O O Si Si O O Si Si Si O Si O O O Si O O O Si Si O O O Si O Si O O Si O Si O O Si O O O O O Si O O O O O O Si O Si Si O O O Si O O Si O O Hf O O O O O Hf O Hf Hf O O O Hf Hf O Hf Hf O O Hf Hf O O O O O O O O O Hf O O Hf Hf O O O O O O O Hf O O O Hf Hf Hf O Hf Hf O O O Hf O O O Hf O O O Hf O Hf O Hf O O O Ca In O O In O In In O O O In In Ca O O O", "tags": "1110101011001110101010100111111101010000011100000000000110011100111100011122121222121121222221111111221212212122121121211121112222122112211121221111111111111111111", "positions_angstrom": [[3.218, 5.74, 11.749], [7.925, 8.196, 9.863], [7.194, 0.581, 15.826], [5.884, 2.443, 5.579], [3.004, 9.583, 12.703], [0.564, 1.267, 5.494], [0.066, 2.35, 12.486], [8.22, 1.629, 8.379], [8.731, 5.844, 9.276], [2.312, 5.395, 10.409], [4.979, 0.571, 7.344], [3.121, 4.092, 7.761], [7.35, 8.792, 12.357], [0.625, 9.127, 9.834], [4.346, 8.724, 12.869], [8.508, 2.124, 5.339], [9.811, 7.844, 11.721], [9.2, 8.319, 5.956], [1.682, 8.148, 9.086], [8.0, 7.351, 5.35], [5.535, 0.743, 10.031], [5.835, 0.018, 8.597], [8.221, 7.874, 11.438], [1.862, 1.843, 8.856], [3.276, 1.653, 5.71], [4.558, 7.853, 9.067], [8.384, 1.903, 9.93], [3.273, 4.851, 9.208], [7.806, 6.274, 11.685], [3.305, 5.424, 13.473], [9.374, 4.038, 11.054], [1.504, 6.64, 9.741], [7.012, 6.582, 7.627], [8.258, 5.078, 10.605], [3.934, 6.487, 6.248], [3.187, 8.605, 9.522], [9.583, 1.3, 7.576], [5.411, 6.386, 5.554], [4.66, 1.943, 6.528], [0.157, 7.94, 5.307], [6.974, 6.236, 6.026], [1.787, 8.673, 12.107], [3.221, 1.922, 9.709], [0.216, 3.103, 11.052], [1.915, 0.639, 7.764], [9.534, 1.0, 5.972], [1.792, 3.168, 7.893], [2.84, 7.321, 5.389], [8.152, 7.243, 8.587], [7.395, 0.229, 8.191], [2.162, 9.77, 5.503], [4.149, 7.168, 7.69], [7.429, 4.682, 5.707], [3.195, 5.057, 6.474], [1.643, 8.293, 5.886], [10.197, 10.36, 12.044], [5.275, 6.876, 10.065], [9.048, 9.944, 5.705], [7.467, 2.858, 7.621], [6.827, 4.263, 10.718], [4.948, 2.4, 11.804], [9.738, 1.05, 13.039], [4.41, 3.12, 7.618], [1.981, 0.748, 6.119], [4.212, 1.346, 10.817], [0.625, 1.998, 9.912], [5.635, 8.97, 8.696], [3.348, 0.311, 11.65], [7.337, 3.072, 6.013], [9.196, 7.953, 7.559], [1.437, 8.235, 7.483], [0.374, 9.035, 11.444], [0.032, 1.144, 20.008], [8.682, 6.686, 18.008], [1.81, 1.005, 23.294], [0.057, 7.404, 23.718], [3.474, 1.092, 19.44], [1.813, 10.252, 21.71], [7.043, 9.105, 20.119], [5.311, 10.259, 21.706], [8.809, 1.006, 23.292], [5.31, 7.732, 21.907], [8.778, 10.518, 19.669], [5.31, 1.009, 23.29], [7.052, 6.32, 19.899], [8.842, 3.799, 18.099], [5.31, 2.482, 21.9], [7.111, 2.588, 18.409], [7.061, 8.846, 22.19], [7.061, 4.964, 23.663], [5.31, 6.258, 23.295], [0.062, 3.592, 22.192], [3.561, 4.963, 23.666], [1.839, 3.592, 18.095], [7.021, 7.778, 18.502], [0.061, 2.454, 18.495], [3.739, 8.979, 16.248], [2.794, 3.983, 13.776], [5.448, 6.637, 17.956], [8.575, 9.221, 18.112], [0.06, 4.962, 23.663], [8.811, 7.727, 21.897], [-0.075, 9.078, 19.959], [7.063, 7.406, 23.717], [5.572, 9.288, 18.069], [7.061, 3.596, 22.189], [1.81, 7.724, 21.904], [1.768, 8.761, 18.209], [3.559, 8.844, 22.194], [8.863, 5.248, 19.49], [7.06, 10.214, 23.665], [0.059, 10.211, 23.66], [7.059, 3.842, 19.988], [1.81, 2.475, 21.902], [2.421, 10.394, 13.947], [5.332, 3.776, 18.018], [3.558, 7.404, 23.722], [5.256, 5.206, 19.481], [8.811, 2.478, 21.902], [-0.136, 8.828, 16.323], [3.634, 3.843, 20.06], [1.877, 4.98, 19.611], [3.56, 3.595, 22.192], [5.225, 10.529, 16.174], [3.639, 9.158, 20.034], [1.772, 10.335, 19.528], [1.81, 6.255, 23.295], [5.31, 5.01, 21.708], [3.56, 2.155, 23.718], [3.562, 10.213, 23.667], [3.65, 2.468, 17.979], [7.059, 2.156, 23.715], [8.808, 10.255, 21.707], [1.291, 0.954, 17.854], [5.308, 10.515, 19.624], [8.811, 5.004, 21.706], [0.06, 2.153, 23.721], [0.325, 6.232, 19.165], [-0.174, 8.004, 18.135], [7.094, 1.189, 19.875], [8.81, 6.258, 23.289], [5.53, 1.304, 17.933], [0.061, 8.841, 22.189], [1.812, 5.004, 21.711], [5.158, 0.667, 14.278], [6.221, 8.74, 15.29], [3.424, 1.94, 13.863], [9.004, 10.366, 16.189], [1.368, 4.221, 10.956], [2.828, 6.608, 14.459], [4.572, 7.693, 14.638], [0.045, 3.842, 20.069], [6.796, 10.126, 13.724], [3.739, 7.967, 18.099], [10.041, 0.756, 14.596], [3.576, 1.46, 16.306], [8.078, 1.244, 12.851], [6.988, 2.232, 11.328], [5.526, 5.715, 11.607], [1.744, 10.081, 15.95], [8.884, 1.318, 17.958], [4.998, 5.665, 13.55], [3.363, 6.25, 19.273]]}, "run_times": ["melt and quench of 2 cells with the learned potential PET-MAD, 64 runs (163 atoms): 2,152 to 5,158 s each on 4 vCPUs (AMD EPYC, Intel Xeon).", "r²SCAN relaxation, 127 runs (163 atoms): 127 to 1,056 s each on 16 vCPUs (AMD EPYC, Intel Xeon).", "HSE06 single point, 4 runs (163 atoms): 449 to 488 s each on 16 vCPUs (AMD EPYC)."]}